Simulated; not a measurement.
{"formula": "La5PdGa2", "space_group": "Pbam", "property": "plasma frequency and Fermi velocity", "method": {"name": "r²SCAN", "program": "The DFT code and BoltzTraP2 26.3.1", "known_error": "In our tests on 28 metals, its plasma frequencies missed the measured ones by 13% in the median and were mostly too high, most of all in the magnets Fe and FeSn, at 1.7 and 2.6 times the measured."}, "notes": ["BoltzTraP2 interpolated the bands from 219 irreducible k-points. The sums over the Fermi surface are at 300 K, without spin–orbit coupling. The plasma frequency is Drude's, unscreened. All electrons are taken to have one mean free path λ, which isn't calculated. Correlations that make electrons heavier are left out."], "structure": {"cell": {"a": 7.748, "b": 12.718, "c": 4.862}, "sites": [["La", "2a", 0, 0, 0], ["La", "4g", 0.1461, 0.2892, 0], ["La", "4h", 0.1855, 0.5834, 0.5], ["Pd", "2c", 0, 0.5, 0], ["Ga", "4h", 0.0786, 0.8354, 0.5]], "relaxed_in": "r²SCAN", "starting_structure": "a calculated one from the Alexandria database"}, "values": {"plasma_frequency_eV": 1.88, "rms_fermi_velocity_1e5_m_per_s": 1.96, "resistivity_times_mean_free_path_1e-16_ohm_m2": 29.6, "lowest_plasma_frequency_eV": 1.53, "highest_plasma_frequency_eV": 2.16, "resistivity_times_mean_free_path_along_best_axis_1e-16_ohm_m2": 22.2, "resistivity_times_mean_free_path_along_worst_axis_1e-16_ohm_m2": 44.5}, "ground_state": {"method": "r²SCAN", "program": "dft", "energy_above_hull_meV_per_atom": 44, "magnetic_order": "none"}, "notes_on_the_results": {"notes": ["The plasma frequency is 2.16 eV along c, 1.90 along a and 1.53 along b, with a root mean square of 1.88. On their own k-mesh, these sums have 1.06 states per eV and atom at the Fermi level.", "The resistivity times λ is 22.2 × 10⁻¹⁶ Ω m² along c, 29.4 along a and 44.5 along b, with a harmonic mean of 29.6."]}, "run_times": {"this_property": ["r²SCAN single point with band energies, 5 runs (16 atoms, 120 k-points): from 40 s (bands at 36 k-points) to 1.7 min (bands at 320 k-points) on 16 vCPUs (Intel Xeon), summing to 5.1 min.", "BoltzTraP2, band interpolation and Boltzmann transport, 3 runs (16 atoms): from 3 s (12 bands, 36 irreducible k-points) to 4 s (14 bands, 219 irreducible k-points) on 4 vCPUs (Intel Xeon), summing to 10 s.", "Together these used 82 vCPU-minutes."]}}